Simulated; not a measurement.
{"formula": "Ho2Be2SiO7", "space_group": "P-42_1m", "property": "band gap under pressure", "method": {"name": "r²SCAN, from cells of slightly less and more volume with the shape and atoms relaxed, at 0 K", "program": "our DFT code", "known_error": "In our tests of r²SCAN on nine mostly stiff crystals without moments, the gap's dE/d ln V was on average 1.0 eV from the measured one and its dE/dP 7 meV per GPa, though a soft crystal's error per GPa can be many times that; none of those tests used our PAW files with 4f in the core."}, "notes": ["With 4f held in the core, the band edges are those of the other electrons, and the real crystal may have a 4f level between them.", "The remaining notes are on the crystal's structure and ground state.", "Ho is calculated as trivalent, with its 4f electrons held in the core, so their moment and levels are left out. Its PAW file is pslibrary's, regenerated with an added f projector that was set by agreement with VASP.", "The gap in r²SCAN is usually too narrow, but the 4f levels that are left out, above all Pr's and Tb's, can really lie inside a wide gap, and make the real one narrower still."], "values": {"gap_slope_with_pressure_meV_per_GPa": 25.1, "gap_slope_with_log_volume_eV": -4.46, "least_direct_gap_slope_with_log_volume_eV": -4.16, "hydrostatic_bulk_modulus_GPa": 177}, "structure": {"cell": {"a": 7.25, "c": 4.73}, "sites": [["Ho", "4e", 0.1586, 0.6586, 0.4923], ["Be", "4e", 0.3628, 0.8628, 0.0415], ["Si", "2a", 0, 0, 0], ["O", "2c", 0, 0.5, 0.8172], ["O", "4e", 0.3585, 0.8585, 0.7079], ["O", "8f", 0.0818, 0.1623, 0.7984]], "relaxed_in": "r²SCAN", "starting_structure": "a measured one from the Crystallography Open Database"}, "ground_state": {"method": "r²SCAN", "program": "our DFT code", "energy_above_hull_meV_per_atom": 0, "band_gap_eV": 5.83, "magnetic_order_without_4f_moments": "none"}, "notes_on_the_results": {"notes": ["With 2% less and more volume (steps of 0.02 in ln V), and the shape and atoms relaxed, the pressure changes by +3.70 and −3.40 GPa, which is a bulk modulus of 177 GPa. Each 1% of volume changes a by 0.31% and c by 0.38%.", "The r²SCAN gap changes by +88 meV when squeezed and by −91 meV when stretched, so dE/d ln V is −4.46 eV and dE/dP is 25.1 meV per GPa.", "The least direct gap changes by +82 meV when squeezed and by −85 meV when stretched, so its dE/d ln V is −4.16 eV and its dE/dP is 23.4 meV per GPa."]}, "run_times": {"this_property": ["Our DFT code, r²SCAN relaxation in a fixed cell, 5 runs (24 atoms, 144 k-points): from 18 s (2 steps) to 24 s (4 steps) on 16 vCPUs (AMD EPYC), summing to 1.7 min.", "Our DFT code, r²SCAN single point with band energies, 3 runs (24 atoms, 48 k-points, bands at 31 k-points): 26 to 30 s each on 4 vCPUs (AMD EPYC), summing to 83 s.", "Together these used 32 vCPU-minutes."]}}